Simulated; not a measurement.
{"formula": "IrSbS", "space_group": "Pca2_1", "property": "quasiparticle band gap", "method": {"name": "G₀W₀ from r²SCAN, without phonons or spin–orbit coupling, but for the values that name the coupling", "program": "dft", "known_error": "In our tests on nine compounds of Fe, Co, Ni, Ru or Pt without moments, whose gaps are under 3 eV, G₀W₀ from r²SCAN missed the measured gap by 0.25 eV on average, and was usually too wide."}, "notes": ["For the gap with spin–orbit coupling, each band edge is moved as the coupling moves it in r²SCAN.", "The DFT code gives the quasiparticle levels, and our own scripts extrapolate them in plane waves and k-points and interpolate them onto a denser mesh of k-points.", "Coordinates of k are in the reciprocal axes of the conventional cell."], "values": {"band_gap_eV": 1.64, "gap_type": "indirect", "valence_top_at": "near k = (0.4, 0.4, 0)", "conduction_bottom_at": "Γ", "least_direct_gap_eV": 2.18, "least_direct_gap_at": "near k = (0.03, 0.17, 0.03)", "numerical_error_eV": 0.08, "quasiparticle_weight_at_valence_top": 0.78, "quasiparticle_weight_at_conduction_bottom": 0.79, "gap_between_the_same_states_in_r²SCAN_eV": 1.3, "gap_between_the_same_states_with_bare_exchange_eV": 6.7, "band_gap_with_spin_orbit_eV": 1.61, "least_direct_gap_with_spin_orbit_eV": 2.09}, "structure": {"cell": {"a": 6.079, "b": 6.066, "c": 6.079}, "sites": [["Ir", "4a", 0.0093, 0.2347, 0], ["Sb", "4a", 0.1194, 0.6344, 0.1166], ["S", "4a", 0.118, 0.1266, 0.3795]], "relaxed_in": "r²SCAN", "starting_structure": "a calculated one from the Materials Project"}, "ground_state": {"method": "r²SCAN", "program": "dft", "energy_above_hull_meV_per_atom": 0, "band_gap_eV": 1.3, "band_gap_with_spin_orbit_eV": 1.27, "magnetic_order": "none"}, "notes_on_the_results": {"notes": ["On 54 k-points, with the screening and the empty bands cut off at 100 eV, G₀W₀'s gap is an unconverged 1.58 eV. Extrapolating the mesh, from 32 and 54 points, changes that by 0.00 eV. Extrapolating the basis, by runs with harder PAW files and cutoffs of up to 260 eV on a coarser mesh, and by a remainder that is fitted to higher cutoffs in small cells, changes it by +0.07 eV. An edge lies between the mesh's points, where the correction is interpolated. The numerical error is about ±0.08 eV, mostly from carrying the basis's effect from the coarser mesh to the edge states."]}, "run_times": {"this_property": ["G₀W₀@r²SCAN quasiparticle energies with their ground state, 3 runs (12 atoms): from 26 s (2 k-points, 2,250 bands, 260 eV screening cutoff) to 45 s (54 k-points, 585 bands, 100 eV screening cutoff) on 16 vCPUs (AMD EPYC), summing to 1.7 min.", "G₀W₀@r²SCAN quasiparticle energies with their ground state, 3 runs (12 atoms, 2 k-points): from 9 s (585 bands, 100 eV screening cutoff) to 32 s (1,195 bands, 165 eV screening cutoff) on 4 vCPUs (AMD EPYC), summing to 59 s.", "r²SCAN single point with band energies, 2 runs (12 atoms, 54 k-points): 12 s (bands at 3 k-points) and 17 s (bands at 20 k-points) on 4 vCPUs (AMD EPYC).", "r²SCAN+SOC single point with band energies (12 atoms, 54 k-points, with a search for the band edges over many further k-points): 20 s on 16 vCPUs (AMD EPYC).", "Together these used 38 vCPU-minutes."]}}